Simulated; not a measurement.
{"formula": "Cs2Li14Pb3O14", "space_group": "Immm", "property": "Bader charges", "method": {"name": "r²SCAN, with Bader's analysis of the density", "program": "our DFT code", "known_error": "In our tests on over 100 crystals, our DFT code's and VASP's mean charges of an element differed by 0.01 e in the median, and by about 0.3 e at most, in perchlorates, where our DFT code's match a calculation with all the electrons."}, "notes": ["Sites are numbered by element in the order of the structure's list, and are given only where an element's atoms differ by 0.05 e or more.", "A Bader charge is not an oxidation state: in a salt it's usually smaller, and in an alloy it also counts how the atoms share the space.", "Our own script averages the atoms' charges, and gives any maximum of the density on a bond between two like atoms of a non-metal or metalloid to those atoms.", "The values leave out spin–orbit coupling.", "The remaining notes are on the crystal's structure and ground state.", "The gap in r²SCAN is typically 20 to 30% too narrow, by our tests."], "structure": {"cell": {"a": 7.323, "b": 7.994, "c": 12.95}, "sites": [["Cs", "4e", 0.2665, 0, 0], ["Li", "4g", 0, 0.3432, 0], ["Li", "8l", 0, 0.3543, 0.2683], ["Li", "16o", 0.2273, 0.3451, 0.1352], ["Pb", "2c", 0.5, 0.5, 0], ["Pb", "4i", 0, 0, 0.2298], ["O", "4f", 0.2056, 0.5, 0], ["O", "8l", 0, 0.1847, 0.3722], ["O", "8l", 0, 0.2208, 0.1318], ["O", "8m", 0.2908, 0, 0.2506]], "relaxed_in": "r²SCAN", "starting_structure": "a calculated one from the Materials Cloud three-dimensional crystals database, as copied in the data set Massive Atomic Diversity"}, "values": {"mean_charges_e": {"Cs": 0.8, "Li": 0.88, "Pb": 2.02, "O": -1.43}, "charges_of_unlike_sites_e": {"O1": -1.48, "O2": -1.38, "O3": -1.45, "O4": -1.44}, "mean_basin_volumes_Å3": {"Cs": 30.8, "Li": 3.0, "Pb": 14.0, "O": 16.7}}, "ground_state": {"method": "r²SCAN", "program": "our DFT code", "energy_above_hull_meV_per_atom": 0, "magnetic_order": "none"}, "run_times": {"this_property": ["Our DFT code, r²SCAN single point with Bader charges (33 atoms, 5×5×5 k-mesh): 13 s on 16 vCPUs (AMD EPYC)."]}}